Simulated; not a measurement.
{"formula": "Ag6RhF12", "space_group": "R-3", "property": "magnetic ground state among collinear orders", "method": {"name": "r²SCAN", "program": "dft", "known_error": "On oxides and halides that come out as metals without a U in our tests, it told rightly whether a magnet has a net moment or is an antiferromagnet in 25 of 44, and gave moments to 32 of 38 that have no magnetic order. Its competing phases and elements may have used one too. Put on one zero, their energies agreed within 0.13 meV per atom in nine of ten, but about one magnetic run in fifty ended in another state."}, "notes": ["The moments are spins alone, and a site's is that within a sphere whose radius is about 0.4 of its atom's shortest bond.", "A label such as F1 counts that element's sites, in the structure's order.", "Without a U, r²SCAN can turn an insulating oxide or halide with moments into a metal.", "r²SCAN can give a metal moments that are too large, or that the real one lacks, and can choose the wrong order."], "caution": "Some of these results are doubtful; see the notes after them.", "values": {"magnetic_order": "ferromagnetic", "kind_of_order_is_decided_in_this_method": false, "net_moment_μB_per_formula_unit": 3.0, "magnetisation_T": 0.13, "site_moments_μB": {"Ag": 0.27, "Rh": 0.27, "F1": 0.11, "F2": 0.05}, "spin_polarisation_at_fermi_level_percent": -100, "whole_band_gap_of_the_insulating_spin_eV": 2.49, "list_of_orders": [{"order": "parallel spins", "energy_meV_per_magnetic_atom": 0}, {"order": "spins opposed in none of the Ag–Ag pairs at 3.63 Å, none at 3.68 Å, all at 3.71 Å and all of the Ag–Rh pairs at 4.08 Å", "energy_meV_per_magnetic_atom": 2.8}, {"order": "spins opposed in 2/3 of the Ag–Ag pairs at 3.63 Å, none at 3.68 Å, 1/3 at 3.71 Å and 1/3 of the Ag–Rh pairs at 4.08 Å", "energy_meV_per_magnetic_atom": 3.8}, {"order": "spins opposed in all of the Ag–Ag pairs at 3.63 Å, 1/3 at 3.68 Å and 2/3 at 3.71 Å (no moment on Rh)", "energy_meV_per_magnetic_atom": 16.8}]}, "structure": {"cell": {"a": 9.972, "c": 9.629}, "sites": [["Ag", "18f", 0.0417, 0.253, 0.6531], ["Rh", "3a", 0, 0, 0], ["F", "18f", 0.0196, 0.2263, 0.3952], ["F", "18f", 0.048, 0.1842, 0.8917]], "relaxed_in": "r²SCAN", "starting_structure": "a calculated one from the Alexandria database"}, "ground_state": {"method": "r²SCAN", "program": "dft", "energy_above_hull_meV_per_atom": 0}, "notes_on_the_results": {"notes": ["By their coarse meshes of k-points, the list's energies can be several meV off.", "The polarisation is averaged over about 0.1 eV, and is negative since it favours the minority spin.", "The magnetic order is undecided, since the lowest states are too close to rank with confidence. One of them has opposed spins and no net moment, and the values are for another.", "This is the lowest state found from 18 collinear starts. The list's distances and energies, per Ag or Rh atom, are from rougher runs with fewer k-points, on the structure relaxed from parallel spins. With the full k-points, and relaxed only where that promised a gain, the best other state lies 2.6 meV per Ag or Rh atom higher. The list leaves out further states, from +13.4 up.", "The Rh ions lie on a symmetry axis and, by a rough count from the net moment, may have their d level partly filled, and no run started from a Jahn–Teller distortion that alternates from ion to ion. So r²SCAN could have missed a gap that needs such a distortion, or an order of the orbitals or charges.", "It is a half-metal, with its gap in the majority spin."]}}